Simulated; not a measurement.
{"formula": "PrMnGe", "space_group": "P4/nmm", "property": "plasma frequency and Fermi velocity", "method": {"name": "r²SCAN", "program": "Our DFT code and BoltzTraP2 26.3.1", "known_error": "In our tests on 28 metals, its plasma frequencies missed the measured ones by 13% in the median and were mostly too high, most of all in the magnets Fe and FeSn, at 1.7 and 2.6 times the measured."}, "notes": ["BoltzTraP2 interpolated the bands from 369 irreducible k-points. The sums over the Fermi surface are at 300 K, without spin–orbit coupling. The plasma frequency is Drude's, unscreened. All electrons are taken to have one mean free path λ, which isn't calculated. Correlations that make electrons heavier are left out.", "These are the figures of the magnetic order that is given, and can change much with that order.", "The remaining notes are on the crystal's structure and ground state.", "Pr is calculated as trivalent, with its 4f electrons held in the core, so their moment and levels are left out. Its PAW file is pslibrary's, regenerated with an added f projector that was set by agreement with VASP.", "r²SCAN can give a metal moments that are too large, or that the real one lacks, and can choose the wrong order.", "r²SCAN's large moments on Mn made several metals' volumes over 5% too large in our tests."], "caution": "Some of these results are doubtful; see the notes after them.", "structure": {"origin_choice": 2, "cell": {"a": 4.203, "c": 7.51}, "sites": [["Pr", "2c", 0.25, 0.25, 0.3491], ["Mn", "2a", 0.75, 0.25, 0], ["Ge", "2c", 0.25, 0.25, 0.787]], "relaxed_in": "r²SCAN", "starting_structure": "a calculated one from the Materials Project"}, "values": {"plasma_frequency_eV": 0.24, "rms_fermi_velocity_1e5_m_per_s": 1.51, "resistivity_times_mean_free_path_1e-16_ohm_m2": null, "lowest_plasma_frequency_eV": 0.21, "highest_plasma_frequency_eV": 0.25, "resistivity_times_mean_free_path_along_best_axis_1e-16_ohm_m2": null, "resistivity_times_mean_free_path_along_worst_axis_1e-16_ohm_m2": null}, "ground_state": {"method": "r²SCAN", "program": "our DFT code", "energy_above_hull_meV_per_atom": 0, "magnetic_order_without_4f_moments": "antiferromagnetic"}, "notes_on_the_results": {"notes": ["The plasma frequency is 0.25 eV in the ab plane and 0.21 along c, with a root mean square of 0.24. On their own k-mesh, these sums have 0.021 states per eV and atom at the Fermi level.", "The resistivity times λ is 1400 × 10⁻¹⁶ Ω m² in the ab plane and 1700 along c, with a harmonic mean of 1500. A product of over 999 isn't given as a value, since it is only rough, and the k-mesh's noise can make it far too low.", "In this method it has few carriers, whose number rests on a slight overlap of the bands, so these figures are only rough."]}, "run_times": {"this_property": ["Our DFT code, r²SCAN single point with band energies (6 atoms, 648 k-points, bands at 65 k-points, spin-polarised): 49 s on 4 vCPUs (AMD EPYC).", "Our DFT code, r²SCAN single point with band energies, 4 runs (6 atoms, 648 k-points, spin-polarised): from 23 s (bands at 369 k-points) to 32 s (bands at 147 k-points) on 16 vCPUs (AMD EPYC), summing to 1.9 min.", "BoltzTraP2, band interpolation and Boltzmann transport, 3 runs (6 atoms, 8 bands): from 5 s (65 irreducible k-points) to 7 s (369 irreducible k-points) on 4 vCPUs (AMD EPYC), summing to 18 s.", "Together these used 34 vCPU-minutes."]}}